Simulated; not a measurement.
{"formula": "HfN", "space_group": "Fm-3m", "property": "plasma frequency and Fermi velocity", "method": {"name": "r²SCAN", "program": "The DFT code and BoltzTraP2 26.3.1", "known_error": "In our tests on 28 metals, its plasma frequencies missed the measured ones by 13% in the median and were mostly too high, most of all in the magnets Fe and FeSn, at 1.7 and 2.6 times the measured."}, "notes": ["BoltzTraP2 interpolated the bands from 286 irreducible k-points. The sums over the Fermi surface are at 300 K, without spin–orbit coupling. The plasma frequency is Drude's, unscreened. All electrons are taken to have one mean free path λ, which isn't calculated. Correlations that make electrons heavier are left out.", "The remaining notes are on the crystal's structure and ground state.", "A real form can lie above another if it is made at high pressure or temperature. DFT can also misrank two forms, as r²SCAN puts rutile above anatase, and hcp Co above bcc."], "caution": "The crystal's structure or ground state is in some doubt; see the notes after the results.", "structure": {"cell": {"a": 4.525}, "sites": [["Hf", "4a", 0, 0, 0], ["N", "4b", 0.5, 0.5, 0.5]], "relaxed_in": "r²SCAN", "starting_structure": "a measured one from the Crystallography Open Database"}, "values": {"plasma_frequency_eV": 9.34, "rms_fermi_velocity_1e5_m_per_s": 11.3, "resistivity_times_mean_free_path_1e-16_ohm_m2": 6.58}, "measured": ["Measured on HfN (Fm-3m): plasma energy 8.09 eV (film, 295 K, Drude-Lorentz fit to published optical spectra).", "Measured on HfN (Fm-3m): plasma energy 8.01 eV (film, 295 K, Drude-Lorentz fit to published optical spectra)."], "ground_state": {"method": "r²SCAN", "program": "dft", "energy_above_hull_meV_per_atom": 39, "magnetic_order": "none"}, "notes_on_the_results": {"notes": ["The remaining notes are on the crystal's structure and ground state.", "The crystal lies 39 meV per atom above another structure of this formula, one from OQMD in space group P6_3/mmc."]}, "run_times": {"this_property": ["r²SCAN single point with band energies, 3 runs (2 atoms, 12×12×12 k-mesh): from 1 s (bands at 120 k-points) to 2 s (bands at 320 k-points) on 4 vCPUs (AMD EPYC), summing to 5 s.", "BoltzTraP2, band interpolation and Boltzmann transport, 2 runs (2 atoms, 3 bands): 6 s (120 irreducible k-points) and 7 s (286 irreducible k-points) on 4 vCPUs (Intel Xeon).", "Together these used 72 vCPU-seconds."]}}